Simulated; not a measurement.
{"formula": "W3Cr4", "space_group": "I4/mmm", "property": "plasma frequency and Fermi velocity", "method": {"name": "r²SCAN", "program": "The DFT code and BoltzTraP2 26.3.1", "known_error": "In our tests on 28 metals, its plasma frequencies missed the measured ones by 13% in the median and were mostly too high, most of all in the magnets Fe and FeSn, at 1.7 and 2.6 times the measured."}, "notes": ["The sums over the Fermi surface are at 300 K, without spin–orbit coupling. The plasma frequency is Drude's, unscreened. All electrons are taken to have one mean free path λ, which isn't calculated. Correlations that make electrons heavier are left out.", "These are the figures of the magnetic order that is given, and can change much with that order.", "The remaining notes are on the crystal's structure and ground state.", "r²SCAN puts the magnetic metals Cr, Fe and Co too low in energy beside many of their compounds, so one that has been made can seem unstable, most of all where that element is among its competing phases.", "The magnetic orders were compared without spin–orbit coupling, which is strong on W, and can change which is lowest.", "r²SCAN can give a metal moments that are too large, or that the real one lacks, and can choose the wrong order."], "caution": "Some of these results are doubtful; see the notes after them.", "values": {"plasma_frequency_eV": 3.48, "rms_fermi_velocity_1e5_m_per_s": 5.16, "resistivity_times_mean_free_path_1e-16_ohm_m2": 22.2, "lowest_plasma_frequency_eV": 2.68, "highest_plasma_frequency_eV": 3.82, "resistivity_times_mean_free_path_along_best_axis_1e-16_ohm_m2": 18.4, "resistivity_times_mean_free_path_along_worst_axis_1e-16_ohm_m2": 38.0}, "structure": {"cell": {"a": 3.036, "c": 21.106}, "sites": [["W", "2a", 0, 0, 0], ["W", "4e", 0, 0, 0.2883], ["Cr", "4e", 0, 0, 0.1407], ["Cr", "4e", 0, 0, 0.4297]], "relaxed_in": "r²SCAN", "starting_structure": "a calculated one from the Alexandria database"}, "ground_state": {"method": "r²SCAN", "program": "dft", "energy_above_hull_meV_per_atom": 185, "magnetic_order": "antiferromagnetic"}, "notes_on_the_results": {"notes": ["The plasma frequency is 3.82 eV in the ab plane and 2.68 along c, with a root mean square of 3.48. On their own k-mesh, these sums have 0.24 states per eV and atom at the Fermi level.", "The resistivity times λ is 18.4 × 10⁻¹⁶ Ω m² in the ab plane and 38.0 along c, with a harmonic mean of 22.2.", "A check of the slopes at some points suggests that the interpolation makes the plasma frequency about 3% too low."]}, "run_times": {"this_property": ["r²SCAN single point with band energies, 53 runs (14 atoms, 512 k-points, spin-polarised): from 25 s (bands at 455 k-points) to 2.1 min (bands at 320 k-points) on 16 vCPUs, summing to 43 min.", "BoltzTraP2, band interpolation and Boltzmann transport, 5 runs (14 atoms): from 7 s (20 bands, 272 irreducible k-points) to 22 s (20 bands, 1,744 irreducible k-points) on 4 vCPUs (AMD EPYC), summing to 59 s.", "BoltzTraP2, band interpolation and Boltzmann transport, 2 runs (14 atoms, 20 bands): 2.0 min (4,730 irreducible k-points) and 13 min (12,298 irreducible k-points) on 32 vCPUs (AMD EPYC).", "Together these used 19 vCPU-hours."]}}